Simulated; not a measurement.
{"formula": "Cu8SiS6", "space_group": "Pmn2_1", "property": "effective masses", "method": {"name": "r²SCAN without spin–orbit coupling or phonons, as the bare bands' conductivity masses, averaged over each edge's carriers at 300 K", "program": "The DFT code and BoltzTraP2 26.3.1"}, "notes": ["A carrier's mass is the harmonic mean over directions.", "The distance to the next band is the least at one k-point, among the states within 0.1 eV of the edge.", "The remaining notes are on the crystal's structure and ground state.", "r²SCAN puts Cu's and Ag's filled d levels too high, so such a compound's gap is typically 0.6 to 1.1 eV too narrow, and can close."], "caution": "Some of these results are doubtful; see the notes after them.", "values": {"electron_mass_mₑ": 0.3, "electron_masses_by_direction_mₑ": {"along b": 0.29, "along a": 0.31, "along c": 0.31}, "electron_density_of_states_mass_mₑ": 0.29, "effective_density_of_conduction_states_at_300_K_per_cm3": 3.9e+18, "conduction_bottom_at": "Γ", "distance_to_the_next_conduction_band_eV": 0.83, "hole_mass_mₑ": 2.0, "hole_masses_by_direction_mₑ": {"along c": 1.7, "along b": 1.8, "along a": 3.1}, "hole_density_of_states_mass_mₑ": 2.1, "effective_density_of_valence_states_at_300_K_per_cm3": 7.6e+19, "valence_top_at": "Γ", "distance_to_the_next_valence_band_eV": 0.11}, "structure": {"cell": {"a": 6.986, "b": 6.867, "c": 9.635}, "sites": [["Cu", "2a", 0, 0.1024, 0], ["Cu", "2a", 0, 0.2361, 0.4496], ["Cu", "4b", 0.2069, 0.0246, 0.2261], ["Cu", "4b", 0.2084, 0.614, 0.8234], ["Cu", "4b", 0.2099, 0.6523, 0.1215], ["Si", "2a", 0, 0.7513, 0.4783], ["S", "2a", 0, 0.2813, 0.2159], ["S", "2a", 0, 0.5067, 0.6147], ["S", "2a", 0, 0.7691, 0.9703], ["S", "2a", 0, 0.9954, 0.6099], ["S", "4b", 0.2463, 0.2541, 0.8596]], "relaxed_in": "r²SCAN", "starting_structure": "a calculated one from the Materials Project"}, "ground_state": {"method": "r²SCAN", "program": "dft", "energy_above_hull_meV_per_atom": 48, "magnetic_order": "none"}, "notes_on_the_results": {"notes": ["The gap of these bands, 1.14 eV, is well under HSE06's with spin–orbit coupling, 1.97, so a light band's mass is probably too light."], "on_the_method": {"known_error": "These bands' gap is far from HSE06's, which our tests don't cover, and a light band's mass can then be off by a factor of two or more."}}, "run_times": {"this_property": ["r²SCAN single point with band energies, 6 runs (30 atoms, 24 k-points): from 30 s (bands at 30 k-points) to 2.7 min (bands at 320 k-points) on 16 vCPUs (AMD EPYC), summing to 10 min.", "BoltzTraP2, band interpolation and Boltzmann transport (30 atoms, 8 bands, 409 irreducible k-points): 8 s on 4 vCPUs (AMD EPYC).", "Together these used 2.7 vCPU-hours."]}}